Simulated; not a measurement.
{"material": "LaInO₃/PbSnO₃ on LaInO₃(001)", "family": "junctions of perovskite oxides", "design": {"substrate": "LaInO3", "face": "001", "first": "LaInO3", "second": "PbSnO3"}, "junction": "LaInO₃/PbSnO₃ on LaInO₃(001)", "structure": "perovskite", "substrate": "LaInO₃", "face": "(001)", "method": {"program": "dft", "version": "0.2.0 for most permittivities and relaxations of superlattices", "settings": "PAW at 520 eV. Each layer is relaxed in r²SCAN as a strained bulk crystal. Its band edges are those of a dielectric-dependent hybrid, which is PBE0 with its share of exact exchange set once to the inverse of the layer's electronic permittivity in r²SCAN. r²SCAN adds the shifts from a finer k-mesh and from spin–orbit coupling. The potentials at the atoms of an r²SCAN superlattice line up the two layers, whose middles are held while the interfaces relax, and the barriers are the mean of its two interfaces'."}, "check_against_measurements": {"summary": "The barrier for holes was compared with five measured junctions (Schafranek et al., 2011; Treske et al., 2015; Baniecki et al., 2017; Kim et al., 2019; Hoffmann et al., 2026), which are too few for a verdict. Two of the five are photoemission values that their authors think 0.3 and 0.4 eV too small, and two more junctions were left out since laboratories disagree. Its mean error was 0.58 eV in a value, more than the measured values' mean size of 0.34 eV, and 0.43 eV in a change between two junctions, which beats predicting no change (0.73 eV) only through one of the five. Two barriers calculated as 1.1 eV were measured as 0.16 and 0.30 eV, and one calculated as −0.54 eV as 0.15 eV. HSE06, which hadn't been chosen beforehand, did better on the same five, with 0.37 eV in a value and 0.16 eV in a change. The barrier for electrons did worse than predicting no change, with a mean error of 1.2 eV on six junctions, whose values were derived from valence offsets and gaps, or from tunnelling fits that their authors call underestimates (Kim et al., 2017 and 2019; Cho et al., 2021). Alloys and the gaps are unchecked.", "properties": {"barrier for holes": {"bar": "missed, with too few cases, an error in a change of 0.43 eV, against a bar of 0.35 and 0.73 for predicting no change, and an error in a value of 0.58 eV, against a bar of 0.17", "least_change_taken_as_resolved": "0.75 eV"}}, "failed": {"barrier for electrons": "an error in a change of 0.83 eV, against a bar of 0.13 and 0.27 for predicting no change"}}, "warnings": "An alloy is one small ordered cell, the interfaces are undoped, and the atoms don't vibrate. Whether a layer could be grown, or would relax its strain, separate or take another structure, is untested. Each bulk layer keeps a centre of inversion, so a ferroelectric is calculated unpolarised. The superlattice's free planes can polarise. In five junctions with a titanate, barring their moves in the plane changed the r²SCAN line-up by up to 0.05 eV. Relaxed in the DFT code's r²SCAN, eleven alloys' lattice constants lay from 0.1% below to 0.8% above the interpolated ones, so an alloy's strains can be out by that much. Two B cations in equal amounts are in rock-salt order, whose gap may be far from a random alloy's. The layers share an AO plane at one interface and a BO₂ plane at the other, and the barriers are the mean of the two. Those planes leave no charge even where the cations' valences differ, so any electron gas is left out.", "definitions": "The barrier for electrons is the second layer's conduction edge less the first's, and that for holes is the first's valence edge less the second's. Of the four methods, the last is the result, and the only one that the check against measurements speaks of. The substrate only sets the lattice in the plane. Strain is positive under tension, against a lattice that in an alloy is interpolated linearly between calculated ones.", "barriers_from_the_first_layer_into_the_second_eV": {"r²SCAN": {"electrons": -1.14, "holes": -0.172}, "HSE06": {"electrons": -1.186, "holes": -0.259}, "dielectric-dependent hybrid": {"electrons": -1.299, "holes": -0.477}, "that hybrid with spin–orbit coupling": {"electrons": -1.328, "holes": -0.458}}, "calculated_alignment": "straddling (type I)", "layers": [{"material": "LaInO₃", "is_an_ordered_model_of_an_alloy": false, "strains_along_the_cell_vectors_in_the_plane_percent": [0.0, 0.0], "principal_strains_in_the_plane_percent": [-0.0, -0.0], "strain_along_the_growth_percent": -0.03, "mean_bonds_A": {"In–O": 2.169}, "mean_B_O_B_angles_degrees": {"in the plane": 145.2, "across the plane": 142.3}, "electronic_permittivity_r2scan": 4.48, "share_of_exact_exchange": 0.223, "orbitals_of_the_edges_r2scan": {"valence": {"O 2p": 0.937, "In 4d": 0.052, "La 4f": 0.008}, "conduction": {"O 2s": 0.246, "O 2p": 0.161, "In 5s": 0.34, "La 5s": 0.021, "La 6s": 0.221, "La 4f": 0.008}}, "gap_eV": {"r²SCAN": 3.483, "HSE06": 4.299, "dielectric-dependent hybrid": 4.78, "that hybrid with spin–orbit coupling": 4.78}, "structure_before_relaxing_A": {"symbols": ["O", "O", "O", "O", "O", "O", "O", "O", "O", "O", "O", "O", "In", "In", "In", "In", "La", "La", "La", "La"], "cell": [[5.839, 0.0, 0.0], [0.0, 5.839, 0.0], [0.0, 0.0, 8.257]], "positions": [[1.313775, 1.605725, -0.20644], [4.233275, 1.313775, 0.20644], [1.605725, 4.525225, -0.20644], [4.525225, 4.233275, 0.20644], [0.291929, 0.0, 2.06425], [2.627571, 2.9195, 2.06425], [1.313775, 1.605725, 4.33494], [4.233275, 1.313775, 3.92206], [1.605725, 4.525225, 4.33494], [4.525225, 4.233275, 3.92206], [-0.291929, 0.0, 6.19275], [3.211429, 2.9195, 6.19275], [0.0, 0.0, 0.0], [2.9195, 2.9195, 0.0], [0.0, 0.0, 4.1285], [2.9195, 2.9195, 4.1285], [2.9195, 0.0, 2.06425], [0.0, 2.9195, 2.06425], [2.9195, 0.0, 6.19275], [0.0, 2.9195, 6.19275]]}, "structure_after_relaxing_A": {"symbols": ["O", "O", "O", "O", "O", "O", "O", "O", "O", "O", "O", "O", "In", "In", "In", "In", "La", "La", "La", "La"], "cell": [[5.839, 0.0, 0.0], [0.0, 5.839, 0.0], [0.0, 0.0, 8.254455]], "positions": [[1.163292, 1.755191, 7.760958], [4.082792, 1.164309, 0.493497], [1.756208, 4.674691, 7.760958], [4.675708, 4.083809, 0.493497], [0.657483, 0.253598, 2.063614], [2.262017, 3.173098, 2.063614], [1.163292, 1.755191, 4.620725], [4.082792, 1.164309, 3.63373], [1.756208, 4.674691, 4.620725], [4.675708, 4.083809, 3.63373], [5.181517, -0.253598, 6.190842], [3.576983, 2.665902, 6.190842], [0.0, 0.0, 0.0], [2.9195, 2.9195, 0.0], [0.0, 0.0, 4.127228], [2.9195, 2.9195, 4.127228], [2.993059, -0.274889, 2.063614], [-0.073559, 2.644611, 2.063614], [2.845941, 0.274889, 6.190842], [0.073559, 3.194389, 6.190842]]}}, {"material": "PbSnO₃", "is_an_ordered_model_of_an_alloy": false, "strains_along_the_cell_vectors_in_the_plane_percent": [1.39, 1.39], "principal_strains_in_the_plane_percent": [1.39, 1.39], "strain_along_the_growth_percent": -1.54, "mean_bonds_A": {"Sn–O": 2.076}, "mean_B_O_B_angles_degrees": {"in the plane": 161.4, "across the plane": 157.5}, "electronic_permittivity_r2scan": 5.59, "share_of_exact_exchange": 0.179, "orbitals_of_the_edges_r2scan": {"valence": {"O 2p": 0.751, "Pb 6s": 0.243}, "conduction": {"O 2s": 0.12, "O 2p": 0.286, "Sn 5s": 0.548, "Pb 6s": 0.044}}, "gap_eV": {"r²SCAN": 2.172, "HSE06": 2.854, "dielectric-dependent hybrid": 3.004, "that hybrid with spin–orbit coupling": 2.993}, "structure_before_relaxing_A": {"symbols": ["O", "O", "O", "O", "O", "O", "O", "O", "O", "O", "O", "O", "Sn", "Sn", "Sn", "Sn", "Pb", "Pb", "Pb", "Pb"], "cell": [[5.839, 0.0, 0.0], [0.0, 5.839, 0.0], [0.0, 0.0, 8.076867]], "positions": [[1.313775, 1.605725, -0.201933], [4.233275, 1.313775, 0.201933], [1.605725, 4.525225, -0.201933], [4.525225, 4.233275, 0.201933], [0.291934, 0.0, 2.019217], [2.627566, 2.9195, 2.019217], [1.313775, 1.605725, 4.240366], [4.233275, 1.313775, 3.8365], [1.605725, 4.525225, 4.240366], [4.525225, 4.233275, 3.8365], [-0.291934, 0.0, 6.05765], [3.211434, 2.9195, 6.05765], [0.0, 0.0, 0.0], [2.9195, 2.9195, 0.0], [0.0, 0.0, 4.038433], [2.9195, 2.9195, 4.038433], [2.9195, 0.0, 2.019217], [0.0, 2.9195, 2.019217], [2.9195, 0.0, 6.05765], [0.0, 2.9195, 6.05765]]}, "structure_after_relaxing_A": {"symbols": ["O", "O", "O", "O", "O", "O", "O", "O", "O", "O", "O", "O", "Sn", "Sn", "Sn", "Sn", "Pb", "Pb", "Pb", "Pb"], "cell": [[5.839, 0.0, 0.0], [0.0, 5.839, 0.0], [0.0, 0.0, 8.018838]], "positions": [[1.46049, 1.459138, 7.681251], [4.37999, 1.460362, 0.337587], [1.45901, 4.378638, 7.681251], [4.37851, 4.379862, 0.337587], [0.398458, -0.000984, 2.004709], [2.521042, 2.918516, 2.004709], [1.46049, 1.459138, 4.347006], [4.37999, 1.460362, 3.671832], [1.45901, 4.378638, 4.347006], [4.37851, 4.379862, 3.671832], [5.440542, 0.000984, 6.014128], [3.317958, 2.920484, 6.014128], [0.0, 0.0, -0.0], [2.9195, 2.9195, -0.0], [-0.0, 0.0, 4.009419], [2.9195, 2.9195, 4.009419], [3.017337, 0.001976, 2.004709], [-0.097837, 2.921476, 2.004709], [2.821663, -0.001976, 6.014128], [0.097837, 2.917524, 6.014128]]}}], "superlattice": {"thicknesses_A": {"LaInO₃": 22.7, "PbSnO₃": 26.1}, "atoms_held": [1, 3, 6, 8, 11, 14, 17, 20, 23, 26, 29, 31, 34, 36, 39, 42, 45, 48, 51, 53, 56, 59, 63, 66, 70, 73, 76, 79, 82, 85, 89, 92, 95, 98, 102, 105, 108, 111, 115, 118], "structure_before_relaxing_A": {"symbols": ["O", "O", "O", "O", "O", "O", "O", "O", "O", "O", "O", "O", "O", "O", "O", "O", "O", "O", "O", "O", "O", "O", "O", "O", "O", "O", "O", "O", "O", "O", "O", "O", "O", "In", "In", "In", "In", "In", "In", "In", "In", "In", "In", "In", "La", "La", "La", "La", "La", "La", "La", "La", "La", "La", "La", "O", "O", "O", "O", "O", "O", "O", "O", "O", "O", "O", "O", "O", "O", "O", "O", "O", "O", "O", "O", "O", "O", "O", "O", "O", "O", "O", "O", "O", "O", "O", "O", "O", "O", "O", "O", "O", "O", "O", "Sn", "Sn", "Sn", "Sn", "Sn", "Sn", "Sn", "Sn", "Sn", "Sn", "Sn", "Sn", "Sn", "Pb", "Pb", "Pb", "Pb", "Pb", "Pb", "Pb", "Pb", "Pb", "Pb", "Pb", "Pb", "Pb"], "cell": [[5.839, 0.0, 0.0], [0.0, 5.839, 0.0], [0.0, 0.0, 48.760975]], "positions": [[1.163292, 1.755191, 48.267478], [1.163292, 1.755191, 7.760958], [1.163292, 1.755191, 16.015413], [4.082792, 1.164309, 8.747952], [4.082792, 1.164309, 17.002407], [1.756208, 4.674691, 48.267478], [1.756208, 4.674691, 7.760958], [1.756208, 4.674691, 16.015413], [4.675708, 4.083809, 8.747952], [4.675708, 4.083809, 17.002407], [0.657483, 0.253598, 2.063614], [0.657483, 0.253598, 10.318069], [0.657483, 0.253598, 18.572524], [2.262017, 3.173098, 2.063614], [2.262017, 3.173098, 10.318069], [2.262017, 3.173098, 18.572524], [1.163292, 1.755191, 4.620725], [1.163292, 1.755191, 12.87518], [1.163292, 1.755191, 21.129635], [4.082792, 1.164309, 3.63373], [4.082792, 1.164309, 11.888185], [4.082792, 1.164309, 20.14264], [1.756208, 4.674691, 4.620725], [1.756208, 4.674691, 12.87518], [1.756208, 4.674691, 21.129635], [4.675708, 4.083809, 3.63373], [4.675708, 4.083809, 11.888185], [4.675708, 4.083809, 20.14264], [5.181517, 5.585402, 6.190842], [5.181517, 5.585402, 14.445297], [3.576983, 2.665902, 6.190842], [3.576983, 2.665902, 14.445297], [3.576983, 2.665902, 22.699752], [0.0, 0.0, -0.0], [0.0, 0.0, 8.254455], [0.0, 0.0, 16.50891], [2.9195, 2.9195, 8.254455], [2.9195, 2.9195, 16.50891], [0.0, 0.0, 4.127228], [0.0, 0.0, 12.381683], [0.0, 0.0, 20.636138], [2.9195, 2.9195, 4.127228], [2.9195, 2.9195, 12.381683], [2.9195, 2.9195, 20.636138], [2.993059, 5.564111, 2.063614], [2.993059, 5.564111, 10.318069], [2.993059, 5.564111, 18.572524], [5.765441, 2.644611, 2.063614], [5.765441, 2.644611, 10.318069], [5.765441, 2.644611, 18.572524], [2.845941, 0.274889, 6.190842], [2.845941, 0.274889, 14.445297], [0.073559, 3.194389, 6.190842], [0.073559, 3.194389, 14.445297], [0.073559, 3.194389, 22.699752], [1.46049, 1.459138, 24.366874], [1.46049, 1.459138, 32.385712], [1.46049, 1.459138, 40.40455], [4.37999, 1.460362, 25.042048], [4.37999, 1.460362, 33.060886], [4.37999, 1.460362, 41.079724], [4.37999, 1.460362, 0.337587], [1.45901, 4.378638, 24.366874], [1.45901, 4.378638, 32.385712], [1.45901, 4.378638, 40.40455], [4.37851, 4.379862, 25.042048], [4.37851, 4.379862, 33.060886], [4.37851, 4.379862, 41.079724], [4.37851, 4.379862, 0.337587], [0.398458, 5.838016, 26.70917], [0.398458, 5.838016, 34.728008], [0.398458, 5.838016, 42.746846], [2.521042, 2.918516, 26.70917], [2.521042, 2.918516, 34.728008], [2.521042, 2.918516, 42.746846], [1.46049, 1.459138, 29.051467], [1.46049, 1.459138, 37.070305], [1.46049, 1.459138, 45.089143], [4.37999, 1.460362, 28.376293], [4.37999, 1.460362, 36.395131], [4.37999, 1.460362, 44.413969], [1.45901, 4.378638, 29.051467], [1.45901, 4.378638, 37.070305], [1.45901, 4.378638, 45.089143], [4.37851, 4.379862, 28.376293], [4.37851, 4.379862, 36.395131], [4.37851, 4.379862, 44.413969], [5.440542, 0.000984, 22.699751], [5.440542, 0.000984, 30.718589], [5.440542, 0.000984, 38.737427], [5.440542, 0.000984, 46.756265], [3.317958, 2.920484, 30.718589], [3.317958, 2.920484, 38.737427], [3.317958, 2.920484, 46.756265], [0.0, 0.0, 24.704461], [0.0, 0.0, 32.723299], [0.0, 0.0, 40.742137], [2.9195, 2.9195, 24.704461], [2.9195, 2.9195, 32.723299], [2.9195, 2.9195, 40.742137], [2.9195, 2.9195, 0.0], [0.0, 0.0, 28.71388], [0.0, 0.0, 36.732718], [0.0, 0.0, 44.751556], [2.9195, 2.9195, 28.71388], [2.9195, 2.9195, 36.732718], [2.9195, 2.9195, 44.751556], [3.017337, 0.001976, 26.70917], [3.017337, 0.001976, 34.728008], [3.017337, 0.001976, 42.746846], [5.741163, 2.921476, 26.70917], [5.741163, 2.921476, 34.728008], [5.741163, 2.921476, 42.746846], [2.821663, 5.837024, 22.699751], [2.821663, 5.837024, 30.718589], [2.821663, 5.837024, 38.737427], [2.821663, 5.837024, 46.756265], [0.097837, 2.917524, 30.718589], [0.097837, 2.917524, 38.737427], [0.097837, 2.917524, 46.756265]]}, "structure_after_relaxing_A": {"symbols": ["O", "O", "O", "O", "O", "O", "O", "O", "O", "O", "O", "O", "O", "O", "O", "O", "O", "O", "O", "O", "O", "O", "O", "O", "O", "O", "O", "O", "O", "O", "O", "O", "O", "In", "In", "In", "In", "In", "In", "In", "In", "In", "In", "In", "La", "La", "La", "La", "La", "La", "La", "La", "La", "La", "La", "O", "O", "O", "O", "O", "O", "O", "O", "O", "O", "O", "O", "O", "O", "O", "O", "O", "O", "O", "O", "O", "O", "O", "O", "O", "O", "O", "O", "O", "O", "O", "O", "O", "O", "O", "O", "O", "O", "O", "Sn", "Sn", "Sn", "Sn", "Sn", "Sn", "Sn", "Sn", "Sn", "Sn", "Sn", "Sn", "Sn", "Pb", "Pb", "Pb", "Pb", "Pb", "Pb", "Pb", "Pb", "Pb", "Pb", "Pb", "Pb", "Pb"], "cell": [[5.839, 0.0, 0.0], [0.0, 5.839, 0.0], [0.0, 0.0, 48.760975]], "positions": [[1.192065, 1.807915, 48.597794], [1.163292, 1.755191, 7.760958], [1.160269, 1.753953, 16.003461], [4.082792, 1.164309, 8.747952], [4.072241, 1.157957, 17.000112], [1.834157, 4.678487, 48.609206], [1.756208, 4.674691, 7.760958], [1.751468, 4.672416, 16.00922], [4.675708, 4.083809, 8.747952], [4.66596, 4.09267, 17.021647], [0.581259, 0.211353, 2.102371], [0.657483, 0.253598, 10.318069], [0.648571, 0.249276, 18.553666], [2.328669, 3.108098, 2.073365], [2.262017, 3.173098, 10.318069], [2.272436, 3.16425, 18.554401], [1.154052, 1.766128, 4.60685], [1.163292, 1.755191, 12.87518], [1.028734, 1.860984, 20.983267], [4.068795, 1.153739, 3.673636], [4.082792, 1.164309, 11.888185], [4.081196, 1.174683, 20.138269], [1.774643, 4.68717, 4.594802], [1.756208, 4.674691, 12.87518], [1.717658, 4.646414, 21.022306], [4.690465, 4.062763, 3.680484], [4.675708, 4.083809, 11.888185], [4.660395, 4.079122, 20.232293], [5.182044, 5.582727, 6.204326], [5.181517, 5.585402, 14.445297], [3.577119, 2.661265, 6.206046], [3.576983, 2.665902, 14.445297], [3.453441, 2.989624, 22.741563], [0.011186, -0.065745, 0.034649], [0.0, 0.0, 8.254455], [-0.007169, 0.003893, 16.503301], [2.9195, 2.9195, 8.254455], [2.919529, 2.915463, 16.504277], [-0.017062, -0.005295, 4.154297], [0.0, 0.0, 12.381683], [0.002723, 0.013564, 20.611977], [2.933412, 2.920354, 4.153361], [2.9195, 2.9195, 12.381683], [2.882329, 2.864791, 20.62628], [2.952395, 5.594872, 2.086396], [2.993059, 5.564111, 10.318069], [2.980594, 5.547619, 18.570666], [5.773893, 2.638965, 2.087715], [5.765441, 2.644611, 10.318069], [5.765497, 2.65249, 18.592808], [2.846158, 0.274284, 6.196253], [2.845941, 0.274889, 14.445297], [0.069676, 3.190488, 6.195887], [0.073559, 3.194389, 14.445297], [0.025711, 3.162141, 22.628832], [1.271519, 1.663211, 24.318857], [1.46049, 1.459138, 32.385712], [1.464592, 1.467861, 40.411487], [4.291493, 1.390882, 25.057436], [4.37999, 1.460362, 33.060886], [4.427395, 1.521923, 41.050188], [4.136003, 1.322167, 0.532812], [1.533122, 4.468821, 24.322385], [1.45901, 4.378638, 32.385712], [1.458944, 4.389552, 40.407901], [4.507125, 4.271389, 25.047073], [4.37851, 4.379862, 33.060886], [4.337537, 4.439275, 41.050939], [4.519127, 4.152857, 0.55936], [0.41094, 5.804723, 26.706459], [0.398458, 5.838016, 34.728008], [0.368175, 5.992543, 42.741251], [2.51968, 2.885065, 26.705349], [2.521042, 2.918516, 34.728008], [2.558788, 3.081268, 42.741765], [1.45998, 1.454385, 29.047511], [1.46049, 1.459138, 37.070305], [1.403819, 1.559615, 45.032785], [4.330562, 1.406719, 28.385741], [4.37999, 1.460362, 36.395131], [4.409233, 1.523694, 44.430111], [1.46226, 4.375489, 29.043266], [1.45901, 4.378638, 37.070305], [1.54736, 4.485946, 45.039059], [4.407337, 4.349901, 28.382161], [4.37851, 4.379862, 36.395131], [4.354037, 4.434999, 44.45378], [5.39442, -0.184215, 22.740185], [5.448018, -0.075812, 30.717916], [5.440542, 0.000984, 38.737427], [5.478656, 0.2361, 46.730641], [3.312103, 2.842711, 30.716651], [3.317958, 2.920484, 38.737427], [3.282637, 3.084812, 46.785571], [0.000792, 0.051008, 24.710972], [0.0, 0.0, 32.723299], [-0.005475, -0.006024, 40.734278], [2.917285, 2.928314, 24.704689], [2.9195, 2.9195, 32.723299], [2.926159, 2.914312, 40.736319], [2.896128, 2.903861, 0.053215], [0.005076, 0.012055, 28.715124], [0.0, 0.0, 36.732718], [0.005454, -0.016075, 44.744036], [2.919205, 2.9283, 28.712729], [2.9195, 2.9195, 36.732718], [2.924771, 2.910996, 44.753705], [3.032447, 0.031878, 26.737222], [3.017337, 0.001976, 34.728008], [2.996633, -0.175756, 42.752518], [5.754862, 2.970245, 26.708737], [5.741163, 2.921476, 34.728008], [5.757835, 2.744526, 42.746723], [2.866459, 5.834174, 22.63201], [2.829244, 5.939228, 30.720221], [2.821663, 5.837024, 38.737427], [2.876444, 5.659087, 46.725224], [0.101393, 3.019391, 30.724008], [0.097837, 2.917524, 38.737427], [0.052694, 2.678693, 46.724633]]}}, "run_times": ["r²SCAN relaxation of a strained layer in the DFT code, 4 runs (20 atoms): 38 to 165 s each on 16 vCPUs (AMD EPYC, Intel Xeon).", "r²SCAN bands and permittivity of a strained layer in the DFT code, 2 runs (20 atoms): 61 to 107 s each on 16 vCPUs (AMD EPYC, Intel Xeon).", "r²SCAN, HSE06, dielectric-dependent hybrid and spin–orbit levels of a strained layer in the DFT code, 2 runs (20 atoms): 187 to 256 s each on 16 vCPUs (AMD EPYC, Intel Xeon).", "r²SCAN relaxation of the superlattice (120 atoms): 276 s on 16 vCPUs (Intel Xeon)."]}